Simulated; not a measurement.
{"formula": "Rb3Ba2PaO6", "space_group": "C2/m", "property": "band gap", "method": {"name": "HSE06, without phonons or spin–orbit coupling, but for the values that name the coupling", "program": "dft", "known_error": "In our three tests on gaps that end in an empty f level, HSE06 without spin–orbit coupling lay 0 to 1.1 eV above the measured optical gap."}, "notes": ["The change that spin–orbit coupling makes to the gap is from HSE06 made self-consistent with it.", "Coordinates of k are in the reciprocal axes of the conventional cell.", "The remaining notes are on the crystal's structure and ground state.", "Few compounds of Pa have been made, so a missing competing phase is likelier than usual."], "structure": {"cell": {"a": 6.651, "b": 11.513, "c": 6.859, "beta": 108.94}, "sites": [["Rb", "2a", 0, 0, 0], ["Rb", "4g", 0, 0.3352, 0], ["Ba", "4h", 0, 0.1668, 0.5], ["Pa", "2d", 0, 0.5, 0.5], ["O", "4i", 0.2839, 0, 0.6871], ["O", "8j", 0.2018, 0.3608, 0.6875]], "relaxed_in": "r²SCAN", "starting_structure": "a calculated one from the Alexandria database"}, "values": {"band_gap_eV": 4.53, "gap_type": "indirect", "valence_top_at": "zone-boundary point k = (0.5, 0.5, −0.5)", "conduction_bottom_at": "Γ", "least_direct_gap_eV": 4.69, "least_direct_gap_at": "Γ", "band_gap_with_spin_orbit_eV": 4.34, "least_direct_gap_with_spin_orbit_eV": 4.46}, "ground_state": {"method": "r²SCAN", "program": "dft", "energy_above_hull_meV_per_atom": 0, "band_gap_eV": 3.63, "band_gap_with_spin_orbit_eV": 3.45, "magnetic_order": "none"}, "run_times": {"this_property": ["HSE06 single point with band energies, 2 runs (12 atoms, 3×3×3 k-mesh): 27 s (bands at 2 k-points) and 2.1 min (bands at 7 k-points) on 16 vCPUs.", "HSE06+SOC single point with band energies (12 atoms, 3×3×3 k-mesh, bands at 2 k-points): 2.7 min on 16 vCPUs (AMD EPYC).", "Together these used 85 vCPU-minutes."]}}